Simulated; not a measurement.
{"formula": "NaSn2(PO4)3", "space_group": "R-3c", "property": "spin–orbit splittings at the band edges", "method": {"name": "r²SCAN with spin–orbit coupling", "program": "dft", "known_error": "In our tests on 11 semiconductors with no atom heavier than tellurium, r²SCAN's split-off energies were typically 5% under the measured ones (in Carrier and Wei, arXiv:cond-mat/0403409), while its gaps are usually too narrow, and its spin splittings have had only one test against measurement (Sakano et al., arXiv:1205.3005)."}, "notes": ["The bands, and so the gap, were made self-consistent with spin–orbit coupling, with no atom moved.", "The crystal has an inversion, which with time reversal keeps every level twofold, so no band's spins are split.", "The remaining notes are on the crystal's structure and ground state.", "The gap in r²SCAN is typically 20 to 30% too narrow, by our tests."], "values": {"r²SCAN_gap_without_the_coupling_eV": 4.18, "r²SCAN_gap_with_the_coupling_eV": 4.18, "valence_top_at": "Γ", "conduction_bottom_at": "Γ", "valence_spin_splitting_meV": 0, "valence_spin_splitting_coefficient_α_eV_Å": 0, "conduction_spin_splitting_meV": 0, "conduction_spin_splitting_coefficient_α_eV_Å": 0}, "structure": {"cell": {"a": 8.673, "c": 22.231}, "sites": [["Na", "6b", 0, 0, 0], ["Sn", "12c", 0, 0, 0.1452], ["P", "18e", 0.2926, 0, 0.25], ["O", "36f", 0.0182, 0.2053, 0.1929], ["O", "36f", 0.0222, 0.1887, 0.9146]], "relaxed_in": "r²SCAN", "starting_structure": "a calculated one from the Materials Project"}, "ground_state": {"method": "r²SCAN", "program": "dft", "energy_above_hull_meV_per_atom": 0, "magnetic_order": "none"}, "notes_on_the_results": {"notes": ["Without the coupling, neither edge is a threefold level that lies clear of the other bands, so no split-off energy is given."]}, "run_times": {"this_property": ["r²SCAN+SOC single point with band energies (36 atoms, 25 k-points, with a search for the band edges over many further k-points): 22 s on 16 vCPUs (AMD EPYC)."]}}